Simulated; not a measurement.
{"material": "amorphous Ti₀.₆Hf₀.₄O₂ on Si", "family": "amorphous insulators on silicon, germanium and other cubic channels", "design": {"channel": "Si", "host": "Ti", "guest": "Hf", "share": 0.4, "nitrogen": 0}, "what": "band alignment of amorphous Ti₀.₆Hf₀.₄O₂ and Si(001), as the mean of 10 stacks", "method": "A stack is periodic, with two abrupt interfaces on Si(001), and has no native oxide, interlayer, hydrogen or fixed charge. The insulator has just enough extra anions to take the electrons of the faces' cut bonds. The insulator was melted and quenched between the faces by the learned potential PET-MAD, with every mass set to 25 u, under restraints that keep the channel whole, its back bonds free of anions, the anions apart and the film unpolarised. Then r²SCAN relaxed it for up to about eight steps at one k-point, with the channel's inner planes held, and lined up the two sides by the potentials at their atoms. The insulator's edges are medians over 6 cells of the glass alone, which PET-MAD quenched and r²SCAN relaxed. They are from PBE0 with 1/ε∞ of exact exchange, in one snapshot of PET-MAD's zero-point and 300 K vibrations. The channel's edges are HSE06's at r²SCAN's lattice, with the valence edge raised as spin–orbit coupling raises r²SCAN's. The code is our DFT code, but for the channel's lattice and spin–orbit shift and the glass's ε∞, which are VASP's. The optical permittivity is from r²SCAN in VASP.", "check_against_measurements": {"summary": "This method failed its check, against internal photoemission from one group on 12 channels and photoemission from seven groups on silicon. Between channels, a change in the insulator's conduction edge over the channel's valence edge was 0.68 eV off (root mean square), where 0.5 was allowed and predicting no change gives 0.70. A change of insulator was 0.69 eV off for electrons, against 0.64, and 0.87 for holes, against 0.92. Without silica, both were about twice as far off as predicting no change. Against internal photoemission, the conduction edges of insulators other than silica lay 0.5 eV too low on silicon, on average, and 0.5 eV too high on germanium. Barriers for holes were 0.7 eV too high on average, and Al₂O₃'s and HfO₂'s on silicon 0.9 to 2.3 eV too high. Nine of the alloy channels weren't compared, SiGe among them. The channel's gap, which the barrier for electrons subtracts, is unchecked, as are the density, the permittivity and the bonds.", "properties": {}}, "caveats": ["The potential feels no long-range field, and it sets where the ions near the interface end up, and so the interface's dipole. Melting eight pairs again in r²SCAN moved their mean barriers by up to 0.7 eV, and the standard errors leave that out.", "A stack has a gap if r²SCAN gives it over 0.3 eV at its one k-point. The others are averaged in, and the mean is unsound if they are the majority.", "By our own rule, a cell is partly crystallised if its cations' strongest Bragg peak is over half a perfect crystal's. Glassy ones have 0.15 to 0.4 of it, and some lie between.", "The hybrid's gaps of these glasses can miss those of real films by about 2 eV either way. Silica's is 9.9 eV against a measured 8.9 (Afanas'ev and Stesmans, 2000)."], "against_photoemission": "This very pair wasn't compared. In the check's TiO₂ on Si, the barrier for holes is 1.13 eV above one group's measured value. This design may miss by another amount.", "percent_of_stacks_with_a_gap": 60.0, "channel_gap_ev": 1.117, "values": {"electron_barrier_ev": 0.3, "hole_barrier_ev": 3.497, "insulator_gap_ev": 4.914, "density_g_cm3": 5.607, "optical_permittivity": 4.509}, "standard_errors_of_sampling": {"electron_barrier_ev": 0.083, "hole_barrier_ev": 0.056, "insulator_gap_ev": 0.087, "density_g_cm3": 0.078, "optical_permittivity": 0.066}, "standard_deviation_between_stacks_ev": 0.154, "with_the_glass_edges_from": {"r2scan": {"electron_barrier_ev": -0.339, "hole_barrier_ev": 2.797}, "hse06": {"electron_barrier_ev": 0.202, "hole_barrier_ev": 3.464}, "dielectric_dependent_pbe0_at_rest": {"electron_barrier_ev": 0.47, "hole_barrier_ev": 3.694}}, "partly_crystallised_but_counted_with_the_rest": {"stacks": "0 of 10", "cells_of_the_glass": "0 of 6"}, "definitions": "The barrier for holes is the channel's valence edge less the insulator's, and that for electrons is the insulator's conduction edge less the channel's. By our own rule, the glass's valence edge passes over one filled level for every 20 anions, which in oxides usually puts it 0.2 to 0.7 eV under the highest, and with nitrogen can put it further. Its conduction edge passes over up to as many empty levels that are spread over fewer than ten atoms.", "run_times": ["r²SCAN and HSE06 on the channel's crystal in our DFT code (8 atoms): 26 s on 16 vCPUs (Intel Xeon).", "melt, quench and vibrations of the glass with PET-MAD, 6 runs (105 atoms): 894 to 1,101 s each on 4 vCPUs (Intel Xeon).", "r²SCAN relaxation of the glass in our DFT code, 6 runs (105 atoms): 194 to 494 s each on 16 vCPUs (AMD EPYC).", "levels of the glass in our DFT code, once with HSE06 and twice with dielectric-dependent PBE0, 6 runs (105 atoms): 345 to 821 s each on 16 vCPUs (AMD EPYC, Intel Xeon).", "melt and quench of the insulator on the channel with PET-MAD, 10 runs (218 atoms): 534 to 1,273 s each on 16 vCPUs (AMD EPYC, Intel Xeon).", "r²SCAN relaxation of the stack in our DFT code, 10 runs (218 atoms): 146 to 523 s each on 16 vCPUs (AMD EPYC, Intel Xeon)."]}